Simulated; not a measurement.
{"formula": "MoCo3", "space_group": "P6_3/mmc", "property": "phonon-limited electrical resistivity", "method": {"name": "An attempt at harmonic phonons and their coupling to each spin's electrons by linear response in PBEsol, without spin–orbit coupling", "program": "dft", "known_error": "It leaves out magnons and disorder of the spins, and in our tests it gave 0.24 to 0.79 times the measured resistivities of seven magnets that are ordered at 300 K, and Fe's current a polarisation of 21%, against 77% measured in a film (arXiv:2412.20531)."}, "notes": ["It's in PBEsol since we don't run r²SCAN's linear response on magnets.", "The remaining notes are on the crystal's structure and ground state.", "r²SCAN puts the magnetic metals Cr, Fe and Co too low in energy beside many of their compounds, so one that has been made can seem unstable, most of all where that element is among its competing phases.", "A non-collinear magnetic order, of which none was calculated, may be lower.", "r²SCAN can give a metal moments that are too large, or that the real one lacks, and can choose the wrong order."], "caution": "The crystal's structure or ground state is in some doubt; see the notes after the results.", "values": {"resistivity_300K_microohm_cm": null}, "structure": {"cell": {"a": 5.076, "c": 4.132}, "sites": [["Mo", "2c", "1/3", "2/3", 0.25], ["Co", "6h", 0.8374, 0.6748, 0.25]], "relaxed_in": "r²SCAN", "starting_structure": "a measured one from the Crystallography Open Database"}, "ground_state": {"method": "r²SCAN", "program": "dft", "energy_above_hull_meV_per_atom": 102, "magnetic_order": "antiferromagnetic"}, "notes_on_the_results": {"notes": ["No value is given. PBEsol loses its moments, so the response would be of another state than the ground state's. Either state may be the real one.", "The remaining notes are on the crystal's structure and ground state.", "In its magnetic order, a distortion strains the crystal by up to 0.9% and shifts atoms by up to 0.02 Å, which is averaged out in the structure that is given."]}, "run_times": {"this_property": ["PBEsol single point, 2 runs (16 atoms): 20 s (48 k-points, spin-polarised) and 31 s (480 k-points) on 4 vCPUs (Intel Xeon).", "PBEsol single point (16 atoms, 480 k-points, spin-polarised): 19 s on 16 vCPUs (Intel Xeon).", "PBEsol relaxation (16 atoms, 210 k-points, spin-polarised, 7 steps): 29 s on 16 vCPUs (Intel Xeon).", "Together these used 16 vCPU-minutes."]}}